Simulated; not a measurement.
{"formula": "BiMn6O8(PO4)", "space_group": "F-43m", "property": "optical response and colour of a metal", "method": {"name": "r²SCAN+U (U = 1.7 eV on Mn)", "program": "dft", "known_error": "In our tests on 21 metals, its reflectance near 633 nm missed the measured one by 4 percentage points in the median, but by 19 to 28 in copper, TiN and AuAl₂, and in an earlier test by 38 in VN."}, "notes": ["The spectrum is that of independent particles, without local fields or spin–orbit coupling. The free electrons' damping isn't calculated, but taken as 0.1 eV. The transitions between bands are smeared by 0.1 eV, and their lifetimes, which would smooth peaks and dips, are left out.", "A reflectance is a flat surface's at normal incidence, and the colour is that of its mirror reflection in daylight. They and ε are means over polarisations. The film is free-standing and has that mean ε, and the sunlight is AM1.5G. The sphere is far smaller than the wavelength, and a value for a range is a mean over photon energy.", "These are the figures of the magnetic order that is given, and can change much with that order. The plasma energy and colour can be far off if the moments are false.", "The lowest plasmon is taken as the first energy at which ε₁ rises through zero with an ε₂ under 2, or under 5 if that zero is sharp.", "The remaining notes are on the crystal's structure and ground state.", "r²SCAN+U can choose the wrong magnetic order, or give one to a crystal that really has none."], "caution": "The crystal's structure or ground state is in some doubt; see the notes after the results.", "values": {"unscreened_plasma_energy_of_free_electrons_eV": 1.41, "lowest_plasmon_eV": null, "interband_onset_eV": null, "reflectance_percent": {"450 nm": 15, "550 nm": 20, "633 nm": 16, "650 nm": 15}, "permittivity_at_633_nm": {"ε1": 5.3, "ε2": 0.53}, "interband_ε2": {"0.5 eV": 8.0, "0.75 eV": 3.8, "1 eV": 2.0, "1.25 eV": 1.1, "1.5 eV": 0.65, "2 eV": 0.57, "3 eV": 2.4, "5 eV": 3.1}, "colour_CIELAB": {"L*": 52, "a*": -11, "b*": 5, "C*": 12}, "sunlight_absorbed_by_an_opaque_piece_percent": 82, "daylight_through_a_10_nm_film_percent": 77, "absorption_of_a_small_sphere_in_water_um2_per_um3": {"400 to 700 nm": 8.0, "700 to 1350 nm": 5.5}, "mean_interband_ε2_from_800_to_2500_nm": 2.5}, "structure": {"cell": {"a": 9.706}, "sites": [["Bi", "4a", 0, 0, 0], ["Mn", "24g", 0.0034, 0.25, 0.25], ["P", "4b", 0.5, 0.5, 0.5], ["O", "16e", 0.1432, 0.1432, 0.1432], ["O", "16e", 0.4088, 0.4088, 0.4088], ["O", "16e", 0.8536, 0.8536, 0.8536]], "relaxed_in": "r²SCAN+U (U = 1.7 eV on Mn)", "starting_structure": "a calculated one from the Materials Project"}, "ground_state": {"method": "r²SCAN+U", "program": "dft", "energy_above_hull_meV_per_atom": 27, "magnetic_order": "ferromagnetic", "kind_of_order_is_decided_in_this_method": false}, "notes_on_the_results": {"notes": ["The mean ε₁ first rises through zero at 1.00 eV, but with an ε₂ of 2.2 that is too damped to count as a plasmon. With such a loss a zero counts only if its width is under a fifth of its energy, and this one's width is 0.47 eV. The mean ε has no plasmon up to 24 eV.", "Up to 8 eV, the mean ε₂ of the transitions between bands has local peaks of 4.4 at 2.6 eV, 3.1 at 4.9 eV and 5.4 at 7.1 eV. It is already over 1 at 0.3 eV, the lowest energy that is looked at, so no onset is given. But it falls under 1 higher up. Counting only energies below 5 eV, it stays there longest from 1.32 eV, and that stretch ends at 2.12 eV.", "Between 0.5 and 5 eV, a small sphere of it in water absorbs with its most prominent peak at 0.83 eV, where its cross-section for each volume is 19 μm² per μm³ and ε is −1.6 + 3.6i. By 5 eV that cross-section has risen further, to 26. The sphere's plasmon needs ε₁ near −3.5 and a small ε₂.", "The remaining notes are on the crystal's structure and ground state.", "The gap depends on the magnetic order: on the k-points of the final runs in r²SCAN+U, an order with opposed spins at +10.3 meV per Mn has a gap of about 0.4 eV, where the given order has none.", "The crystal comes out as a metal with its U, which suits insulators: a U favours moments, and an order of charges or orbitals that would open a gap can be missed."]}, "run_times": {"this_property": ["r²SCAN+U single point with independent-particle optics (20 atoms, 7×7×7 k-mesh, 210 bands, k·p interpolation between the k-points, spin-polarised): 58 s on 16 vCPUs (AMD EPYC)."]}}